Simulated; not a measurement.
{"formula": "Rh2CrAl", "space_group": "P4/mmm", "property": "Bader charges", "method": {"name": "r²SCAN, with Bader's analysis of the density", "program": "our DFT code", "known_error": "In our tests on over 100 crystals, our DFT code's and VASP's mean charges of an element differed by 0.01 e in the median, and by about 0.3 e at most, in perchlorates, where our DFT code's match a calculation with all the electrons."}, "notes": ["A Bader charge is not an oxidation state: in a salt it's usually smaller, and in an alloy it also counts how the atoms share the space.", "Our own script averages the atoms' charges, and gives any maximum of the density on a bond between two like atoms of a non-metal or metalloid to those atoms.", "Electrons between the atoms, as in an electride, count as an atom's unless the density has a maximum there.", "The remaining notes are on the crystal's structure and ground state.", "r²SCAN puts the magnetic metals Cr, Fe and Co too low in energy beside many of their compounds, so one that has been made can seem unstable, most of all where that element is among its competing phases.", "r²SCAN can give a metal moments that are too large, or that the real one lacks, and can choose the wrong order."], "structure": {"cell": {"a": 4.245, "c": 3.009}, "sites": [["Rh", "2e", 0, 0.5, 0.5], ["Cr", "1a", 0, 0, 0], ["Al", "1c", 0.5, 0.5, 0]], "relaxed_in": "r²SCAN", "starting_structure": "a calculated one from the Alexandria database"}, "values": {"mean_charges_e": {"Rh": -1.44, "Cr": 0.93, "Al": 1.96}, "mean_basin_volumes_Å3": {"Rh": 19.4, "Cr": 9.9, "Al": 5.6}}, "ground_state": {"method": "r²SCAN", "program": "our DFT code", "energy_above_hull_meV_per_atom": 6, "magnetic_order": "antiferromagnetic"}, "run_times": {"this_property": ["Our DFT code, r²SCAN single point with Bader charges (8 atoms, 768 k-points, spin-polarised): 31 s on 4 vCPUs (Intel Xeon)."]}}